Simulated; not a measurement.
{"formula": "ScPtP", "space_group": "Pnma", "property": "shifts of the vibrations at Γ with pressure", "method": {"name": "harmonic modes at Γ, from force constants by perturbation theory in r²SCAN, in cells with 2% less and more volume, with the shape and atoms relaxed", "program": "The DFT code, with our own scripts for the modes and their slopes", "known_error": "In our only test on a metal, Sb, the slope was nearly twice the measured one, while in 14 insulators without moments, half of 62 measured slopes, all under 10 cm⁻¹ per GPa, were met within 0.4."}, "notes": ["A Grüneisen parameter is −d ln ν/d ln V, and a slope is that times the frequency over the bulk modulus, both at zero pressure and 0 K.", "In our tests, two codes' Grüneisen parameters differed by up to 0.15 for lines above 170 cm⁻¹, and mostly by up to 0.4 for those from 90 to 150, and none under 90 was compared. For a line near 90 cm⁻¹ that pressure softens fast, they were −5.9 and −4.4.", "In our tests on 20 non-magnetic metals in r²SCAN, 1.5 times the k-points along each axis changed the highest line's Grüneisen parameter by 3% or less in 18, and by 10 and 14% in the other two.", "The k-points can move a metal's low modes far: in our tests a denser mesh raised one by half in one metal, and made a large imaginary one real in another.", "The values leave out spin–orbit coupling."], "caution": "Some of these results are doubtful; see the notes after them.", "structure": {"cell": {"a": 6.677, "b": 3.829, "c": 7.411}, "sites": [["Sc", "4c", 0.0319, 0.25, 0.1818], ["Pt", "4c", 0.1557, 0.25, 0.5595], ["P", "4c", 0.2424, 0.25, 0.8742]], "relaxed_in": "r²SCAN", "starting_structure": "a calculated one from the Materials Project"}, "values": {"highest_mode_slope_cm-1_per_GPa": 3.9, "highest_mode_gruneisen_parameter": 1.49, "least_gruneisen_parameter_of_modes_from_50_cm-1": null, "modes": [{"frequency_cm-1": 54, "symmetry": "Au", "allowed_in": "neither Raman nor infrared", "gruneisen_parameter": 3.0, "slope_cm-1_per_GPa": 1.1, "kinetic_energy_and_motion": "Pt 97%"}, {"frequency_cm-1": 61, "symmetry": "B1u", "allowed_in": "infrared", "gruneisen_parameter": 3.8, "slope_cm-1_per_GPa": 1.6, "kinetic_energy_and_motion": "Pt 99%"}, {"frequency_cm-1": 67, "symmetry": "B1g", "allowed_in": "Raman", "gruneisen_parameter": 7.1, "slope_cm-1_per_GPa": 3.2, "kinetic_energy_and_motion": "Pt 97%"}, {"frequency_cm-1": 72, "symmetry": "B3g", "allowed_in": "Raman", "gruneisen_parameter": 7.2, "slope_cm-1_per_GPa": 3.6, "kinetic_energy_and_motion": "Pt 97%"}, {"frequency_cm-1": 74, "symmetry": "Ag", "allowed_in": "Raman", "gruneisen_parameter": 4.0, "slope_cm-1_per_GPa": 2.0, "kinetic_energy_and_motion": "Pt 96%"}, {"frequency_cm-1": 81, "symmetry": "B3u", "allowed_in": "infrared", "gruneisen_parameter": 2.1, "slope_cm-1_per_GPa": 1.1, "kinetic_energy_and_motion": "Pt 88%"}, {"frequency_cm-1": 85, "symmetry": "B2g", "allowed_in": "Raman", "gruneisen_parameter": 5.0, "slope_cm-1_per_GPa": 2.9, "kinetic_energy_and_motion": "Pt 98%"}, {"frequency_cm-1": 93, "symmetry": "Ag", "allowed_in": "Raman", "gruneisen_parameter": 4.2, "slope_cm-1_per_GPa": 2.7, "kinetic_energy_and_motion": "Pt 95%"}, {"frequency_cm-1": 93, "symmetry": "B2g", "allowed_in": "Raman", "gruneisen_parameter": 2.8, "slope_cm-1_per_GPa": 1.8, "kinetic_energy_and_motion": "Pt 98%"}, {"frequency_cm-1": 126, "symmetry": "B2u", "allowed_in": "infrared", "gruneisen_parameter": 3.4, "slope_cm-1_per_GPa": 2.9, "kinetic_energy_and_motion": "Sc 58%, Pt 27%"}, {"frequency_cm-1": 134, "symmetry": "B3u", "allowed_in": "infrared", "gruneisen_parameter": null, "slope_cm-1_per_GPa": null, "kinetic_energy_and_motion": "Sc 36%, Pt 33%, P 31%"}, {"frequency_cm-1": 174, "symmetry": "Ag", "allowed_in": "Raman", "gruneisen_parameter": 1.94, "slope_cm-1_per_GPa": 2.3, "kinetic_energy_and_motion": "Sc 58%, P 41%"}, {"frequency_cm-1": 175, "symmetry": "B1g", "allowed_in": "Raman", "gruneisen_parameter": 1.78, "slope_cm-1_per_GPa": 2.1, "kinetic_energy_and_motion": "Sc 84%, P 16%"}, {"frequency_cm-1": 178, "symmetry": "B1u", "allowed_in": "infrared", "gruneisen_parameter": 1.77, "slope_cm-1_per_GPa": 2.2, "kinetic_energy_and_motion": "Sc 57%, P 22%, Pt 21%"}, {"frequency_cm-1": 184, "symmetry": "Au", "allowed_in": "neither Raman nor infrared", "gruneisen_parameter": 2.4, "slope_cm-1_per_GPa": 3.0, "kinetic_energy_and_motion": "Sc 97%"}, {"frequency_cm-1": 208, "symmetry": "B3g", "allowed_in": "Raman", "gruneisen_parameter": 2.26, "slope_cm-1_per_GPa": 3.2, "kinetic_energy_and_motion": "Sc 97%"}, {"frequency_cm-1": 217, "symmetry": "B3u", "allowed_in": "infrared", "gruneisen_parameter": 1.74, "slope_cm-1_per_GPa": 2.6, "kinetic_energy_and_motion": "Sc 93%"}, {"frequency_cm-1": 219, "symmetry": "Ag", "allowed_in": "Raman", "gruneisen_parameter": 1.64, "slope_cm-1_per_GPa": 2.5, "kinetic_energy_and_motion": "Sc 81%, P 16%"}, {"frequency_cm-1": 224, "symmetry": "B2g", "allowed_in": "Raman", "gruneisen_parameter": 2.02, "slope_cm-1_per_GPa": 3.1, "kinetic_energy_and_motion": "Sc 84%, P 15%"}, {"frequency_cm-1": 244, "symmetry": "B1u", "allowed_in": "infrared", "gruneisen_parameter": 1.45, "slope_cm-1_per_GPa": 2.4, "kinetic_energy_and_motion": "Sc 66%, P 29%"}, {"frequency_cm-1": 266, "symmetry": "B2g", "allowed_in": "Raman", "gruneisen_parameter": 1.43, "slope_cm-1_per_GPa": 2.6, "kinetic_energy_and_motion": "Sc 60%, P 38%"}, {"frequency_cm-1": 283, "symmetry": "B2g", "allowed_in": "Raman", "gruneisen_parameter": 2.1, "slope_cm-1_per_GPa": 4.1, "kinetic_energy_and_motion": "P 61%, Sc 39%"}, {"frequency_cm-1": 287, "symmetry": "B3u", "allowed_in": "infrared", "gruneisen_parameter": 1.97, "slope_cm-1_per_GPa": 3.9, "kinetic_energy_and_motion": "P 58%, Sc 42%; stretches Pt–P"}, {"frequency_cm-1": 307, "symmetry": "Ag", "allowed_in": "Raman", "gruneisen_parameter": 2.19, "slope_cm-1_per_GPa": 4.6, "kinetic_energy_and_motion": "P 53%, Sc 46%; stretches Pt–P"}, {"frequency_cm-1": 307, "symmetry": "B3g", "allowed_in": "Raman", "gruneisen_parameter": 1.24, "slope_cm-1_per_GPa": 2.6, "kinetic_energy_and_motion": "P 94%; stretches Pt–P"}, {"frequency_cm-1": 307, "symmetry": "B1u", "allowed_in": "infrared", "gruneisen_parameter": 2.3, "slope_cm-1_per_GPa": 4.8, "kinetic_energy_and_motion": "P 57%, Sc 41%; stretches Pt–P"}, {"frequency_cm-1": 311, "symmetry": "Au", "allowed_in": "neither Raman nor infrared", "gruneisen_parameter": 0.87, "slope_cm-1_per_GPa": 1.9, "kinetic_energy_and_motion": "P 95%; stretches Pt–P"}, {"frequency_cm-1": 314, "symmetry": "B2u", "allowed_in": "infrared", "gruneisen_parameter": 1.31, "slope_cm-1_per_GPa": 2.8, "kinetic_energy_and_motion": "P 74%, Sc 25%; stretches Pt–P"}, {"frequency_cm-1": 334, "symmetry": "B1u", "allowed_in": "infrared", "gruneisen_parameter": 1.5, "slope_cm-1_per_GPa": 3.4, "kinetic_energy_and_motion": "P 80%, Sc 18%; stretches Pt–P"}, {"frequency_cm-1": 344, "symmetry": "Ag", "allowed_in": "Raman", "gruneisen_parameter": 1.6, "slope_cm-1_per_GPa": 3.8, "kinetic_energy_and_motion": "P 83%; stretches Pt–P"}, {"frequency_cm-1": 345, "symmetry": "B1g", "allowed_in": "Raman", "gruneisen_parameter": 1.26, "slope_cm-1_per_GPa": 3.0, "kinetic_energy_and_motion": "P 81%, Sc 16%; stretches Pt–P"}, {"frequency_cm-1": 357, "symmetry": "B3u", "allowed_in": "infrared", "gruneisen_parameter": 1.2, "slope_cm-1_per_GPa": 2.9, "kinetic_energy_and_motion": "P 90%; stretches Pt–P"}, {"frequency_cm-1": 383, "symmetry": "B2g", "allowed_in": "Raman", "gruneisen_parameter": 1.49, "slope_cm-1_per_GPa": 3.9, "kinetic_energy_and_motion": "P 83%, Sc 15%; stretches Pt–P"}], "bulk_modulus_GPa": 146, "percent_change_of_axes_for_1_percent_of_volume": {"a": 0.69, "b": 0.15, "c": 0.16}}, "ground_state": {"method": "r²SCAN", "program": "dft", "energy_above_hull_meV_per_atom": 0, "magnetic_order": "none"}, "notes_on_the_results": {"notes": ["The line at 134 cm⁻¹ moves too unevenly on the two sides to have a single slope. Squeezing and stretching give Grüneisen parameters of 2.94 and 1.59. Any other figure for such a line is the mean of the two sides', and counts as no value.", "If it's really a metal, free electrons largely hide the infrared lines.", "A separate calculation of its harmonic spectrum, by frozen waves, found no imaginary mode at its own wavevectors."]}, "run_times": {"this_property": ["r²SCAN relaxation in a fixed cell, 8 runs (12 atoms, 480 k-points): from 16 s (3 steps) to 24 s (5 steps) on 16 vCPUs (AMD EPYC), summing to 2.5 min.", "r²SCAN DFPT Γ-point phonons with their ground state, 3 runs (12 atoms, 480 k-points): 13 to 16 min each on 16 vCPUs (AMD EPYC), summing to 44 min.", "Together these used 12 vCPU-hours."]}}